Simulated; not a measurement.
{"formula": "Mn3Pd5", "space_group": "Cmmm", "property": "phonon-limited electrical resistivity", "method": {"name": "Harmonic phonons and their coupling to each spin's electrons by linear response in PBEsol, without spin–orbit coupling, and then the Boltzmann equation with the spins held in the ground state's order, whose result our own script scales to the converged plasma energies", "program": "dft", "known_error": "It leaves out magnons and disorder of the spins, and in our tests it gave 0.24 to 0.79 times the measured resistivities of seven magnets that are ordered at 300 K, and Fe's current a polarisation of 21%, against 77% measured in a film (arXiv:2412.20531)."}, "notes": ["Its metals are perfectly ordered here, and a real alloy of them may not be. The resistivity is the ordered model's. Scattering by disorder is left out, and can far outweigh the phonons', so the disordered alloy's may be many times higher.", "The mesh of phonons stands for a supercell 12 Å wide.", "The resistivity that is given without an axis is the inverse of the conductivity's mean over directions, any mean free path is a mean too, and each plasma energy a root mean square.", "Magnons and disorder of the spins are left out. They add to the resistivity and mix the two spins' currents, the more so the nearer the ordering temperature is, which isn't calculated here.", "A magnet's phonons are interpolated plainly, with no correction from the mesh for the Fermi surface, which can put λ a fifth or more off.", "These numbers are for spins that are held in order, which can itself make directions differ. If the real crystal orders only below 300 K, or not at all, then at 300 K its current isn't polarised, and any disordered moments may scatter more than the phonons do.", "It's in PBEsol since the DFT code's linear response in r²SCAN doesn't take magnets.", "The remaining notes are on the crystal's structure and ground state.", "r²SCAN can give a metal moments that are too large, or that the real one lacks, and can choose the wrong order.", "r²SCAN's large moments on Mn made several metals' volumes over 5% too large in our tests."], "caution": "Some of these results are doubtful; see the notes after them.", "structure": {"cell": {"a": 7.447, "b": 7.966, "c": 4.001}, "sites": [["Mn", "2a", 0, 0, 0], ["Mn", "4j", 0, 0.2669, 0.5], ["Pd", "2b", 0.5, 0, 0], ["Pd", "4e", 0.25, 0.25, 0], ["Pd", "4h", 0.2323, 0, 0.5]], "relaxed_in": "r²SCAN", "starting_structure": "a calculated one from the Materials Project"}, "values": {"resistivity_300K_microohm_cm": 9.0, "resistivity_by_axis_300K_microohm_cm": {"a": 9.2, "b": 8.2, "c": 9.6}, "current_weighted_mean_free_path_300K_nm": 24, "currents_spin_polarisation_towards_the_majority_percent": 52, "largest_size_of_that_polarisation_along_any_direction_percent": 59, "carriers_by_spin": {"majority": {"plasma_energy_eV": 3.2, "states_at_fermi_level_per_eV_per_atom": 0.2, "electron_phonon_coupling_lambda": 0.12, "transport_electron_phonon_coupling": 0.11}, "minority": {"plasma_energy_eV": 2.5, "states_at_fermi_level_per_eV_per_atom": 0.29, "electron_phonon_coupling_lambda": 0.2, "transport_electron_phonon_coupling": 0.21}}}, "ground_state": {"method": "r²SCAN", "program": "dft", "energy_above_hull_meV_per_atom": 2, "magnetic_order": "ferrimagnetic"}, "notes_on_the_results": {"notes": ["The values aren't for the structure given, but for the one to which it relaxes again in PBEsol, where its volume is 5.0% smaller and its cell's proportions change by 4%. The moments within its atoms' spheres are 10% below the ground state's, and its net moment is 4.01 μB per formula unit, against the ground state's 4.26.", "The current is shared between the spins by Ziman's formula, as if only phonons scattered, and no collision flipped a spin. Its polarisation is then +52% in the mean over directions, and runs from +43% to +59% with the direction.", "Any mean free path isn't scaled to the converged plasma energies, and its convergence wasn't checked. With an eighth of the points on the mesh for the Fermi surface, the resistivity differs by up to 4%. For any spin that carries much of the current, the full mesh's density of states is within 3% of the converged one. The phonons' own mesh wasn't refined. The phonons were calculated directly at none of the wavevectors that would double the primitive cell, so an instability there could be missed."]}, "run_times": {"this_property": ["PBEsol single point, 2 runs (8 atoms, spin-polarised): 12 s (72 k-points) and 45 s (800 k-points) on 4 vCPUs (AMD EPYC).", "PBEsol relaxation (8 atoms, 300 k-points, spin-polarised, 7 steps): 13 s on 16 vCPUs (AMD EPYC).", "PBEsol DFPT electron–phonon coupling with its ground state and Boltzmann resistivity (8 atoms, 9×9×9 k-mesh, 3×3×3 q-mesh, 22×22×22 fine k- and q-mesh, spin-polarised): 3.2 h on 60 vCPUs (Intel Xeon).", "Together these used 191 vCPU-hours."]}}